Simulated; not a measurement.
{"material": "amorphous Ba₀.₈Ge₀.₂O₁.₂ on GaSb", "family": "amorphous insulators on silicon, germanium and other cubic channels", "design": {"channel": "GaSb", "host": "Ba", "guest": "Ge", "share": 0.2, "nitrogen": 0}, "what": "one periodic stack of amorphous Ba₀.₈Ge₀.₂O₁.₂ and GaSb(001), with two interfaces", "formula": "Ba52Ga48Ge13O90Sb40", "method": "A stack is periodic, with two abrupt interfaces on GaSb(001), and has no native oxide, interlayer, hydrogen or fixed charge. Both of the channel's faces end in Ga. The insulator has just enough extra anions to take the electrons of the faces' cut bonds. The insulator was melted and quenched between the faces by the learned potential PET-MAD, with every mass set to 25 u, under restraints that keep the channel whole, its back bonds free of anions, the anions apart and the film unpolarised. Then r²SCAN relaxed it for up to about eight steps at one k-point, with the channel's inner planes held, and lined up the two sides by the potentials at their atoms. The insulator's edges are medians over 6 cells of the glass alone, which PET-MAD quenched and r²SCAN relaxed. They are from PBE0 with 1/ε∞ of exact exchange, in one snapshot of PET-MAD's zero-point and 300 K vibrations. The channel's edges are HSE06's at r²SCAN's lattice, with the valence edge raised as spin–orbit coupling raises r²SCAN's. The code is our DFT code, but for the channel's lattice and spin–orbit shift and the glass's ε∞, which are VASP's.", "check_against_measurements": {"summary": "This method failed its check, against internal photoemission from one group on 12 channels and photoemission from seven groups on silicon. Between channels, a change in the insulator's conduction edge over the channel's valence edge was 0.68 eV off (root mean square), where 0.5 was allowed and predicting no change gives 0.70. A change of insulator was 0.69 eV off for electrons, against 0.64, and 0.87 for holes, against 0.92. Without silica, both were about twice as far off as predicting no change. Against internal photoemission, the conduction edges of insulators other than silica lay 0.5 eV too low on silicon, on average, and 0.5 eV too high on germanium. Barriers for holes were 0.7 eV too high on average, and Al₂O₃'s and HfO₂'s on silicon 0.9 to 2.3 eV too high. Nine of the alloy channels weren't compared, SiGe among them. The channel's gap, which the barrier for electrons subtracts, is unchecked, as are the density, the permittivity and the bonds.", "properties": {}}, "caveats": ["The potential feels no long-range field, and it sets where the ions near the interface end up, and so the interface's dipole. Melting eight pairs again in r²SCAN moved their mean barriers by up to 0.7 eV, and the standard errors leave that out.", "A stack has a gap if r²SCAN gives it over 0.3 eV at its one k-point. The others are averaged in, and the mean is unsound if they are the majority.", "By our own rule, a cell is partly crystallised if its cations' strongest Bragg peak is over half a perfect crystal's. Glassy ones have 0.15 to 0.4 of it, and some lie between.", "The hybrid's gaps of these glasses can miss those of real films by about 2 eV either way. Silica's is 9.9 eV against a measured 8.9 (Afanas'ev and Stesmans, 2000)."], "this_stack": {"electron_barrier_ev": 1.492, "hole_barrier_ev": 2.663, "r2scan_gap_at_one_k_point_ev": 1.173}, "mean_of_all_stacks": {"electron_barrier_ev": 1.635, "hole_barrier_ev": 2.52, "percent_with_a_gap": 90.0}, "partly_crystallised": false, "strongest_bragg_peak_of_the_cations": 0.216, "mean_atom_of_the_channel_faces": {"bonds_to_insulator_anions": 2.0, "bonds_to_insulator_cations": 0.0, "bonds_along_the_face": 0.0, "share_with_under_four_bonds": 0.0}, "largest_force_left_ev_angstrom": 0.162, "quench_ps": 13.8, "structure_from_learned_potential": {"lattice_angstrom": [[12.272, 0.0, 0.0], [0.0, 12.272, 0.0], [0.0, 0.0, 40.531]], "sites_fractional": [["Ga", 0.0403, 0.0455, 0.3792], ["Ga", 0.2358, 0.2358, 0.3726], ["Ga", 0.9498, 0.4813, 0.3865], ["Ga", 0.2686, 0.7942, 0.3799], ["Ga", 0.4686, 0.9855, 0.3773], ["Ga", 0.7618, 0.2751, 0.3755], ["Ga", 0.5228, 0.5339, 0.3723], ["Ga", 0.7252, 0.7245, 0.3847], ["Sb", 0.1148, 0.3876, 0.3443], ["Sb", 0.3756, 0.1264, 0.337], ["Sb", 0.1239, 0.8869, 0.3412], ["Sb", 0.3707, 0.6412, 0.341], ["Sb", 0.6238, 0.3813, 0.3377], ["Sb", 0.8788, 0.1306, 0.342], ["Sb", 0.6252, 0.8753, 0.3447], ["Sb", 0.8705, 0.6281, 0.3437], ["Ga", 0.0041, 0.2561, 0.3035], ["Ga", 0.2496, 0.0006, 0.3014], ["Ga", 0.0003, 0.7512, 0.3045], ["Ga", 0.2495, 0.5028, 0.3047], ["Ga", 0.5018, 0.2524, 0.3014], ["Ga", 0.7505, 0.0003, 0.3047], ["Ga", 0.5034, 0.7544, 0.3031], ["Ga", 0.7544, 0.5046, 0.3024], ["Sb", 0.125, 0.125, 0.2649], ["Sb", 0.375, 0.375, 0.2649], ["Sb", 0.125, 0.625, 0.2649], ["Sb", 0.375, 0.875, 0.2649], ["Sb", 0.625, 0.125, 0.2649], ["Sb", 0.875, 0.375, 0.2649], ["Sb", 0.625, 0.625, 0.2649], ["Sb", 0.875, 0.875, 0.2649], ["Ga", 0.0, 0.0, 0.2271], ["Ga", 0.25, 0.25, 0.2271], ["Ga", 0.0, 0.5, 0.2271], ["Ga", 0.25, 0.75, 0.2271], ["Ga", 0.5, 0.0, 0.2271], ["Ga", 0.75, 0.25, 0.2271], ["Ga", 0.5, 0.5, 0.2271], ["Ga", 0.75, 0.75, 0.2271], ["Sb", 0.125, 0.375, 0.1892], ["Sb", 0.375, 0.125, 0.1892], ["Sb", 0.125, 0.875, 0.1892], ["Sb", 0.375, 0.625, 0.1892], ["Sb", 0.625, 0.375, 0.1892], ["Sb", 0.875, 0.125, 0.1892], ["Sb", 0.625, 0.875, 0.1892], ["Sb", 0.875, 0.625, 0.1892], ["Ga", 0.0, 0.25, 0.1514], ["Ga", 0.25, 0.0, 0.1514], ["Ga", 0.0, 0.75, 0.1514], ["Ga", 0.25, 0.5, 0.1514], ["Ga", 0.5, 0.25, 0.1514], ["Ga", 0.75, 0.0, 0.1514], ["Ga", 0.5, 0.75, 0.1514], ["Ga", 0.75, 0.5, 0.1514], ["Sb", 0.125, 0.125, 0.1135], ["Sb", 0.375, 0.375, 0.1135], ["Sb", 0.125, 0.625, 0.1135], ["Sb", 0.375, 0.875, 0.1135], ["Sb", 0.625, 0.125, 0.1135], ["Sb", 0.875, 0.375, 0.1135], ["Sb", 0.625, 0.625, 0.1135], ["Sb", 0.875, 0.875, 0.1135], ["Ga", 0.0051, 0.9978, 0.0756], ["Ga", 0.2522, 0.2458, 0.0744], ["Ga", 0.0001, 0.5027, 0.0746], ["Ga", 0.2466, 0.7501, 0.0745], ["Ga", 0.4994, 0.002, 0.0732], ["Ga", 0.7466, 0.2499, 0.076], ["Ga", 0.4978, 0.5036, 0.0756], ["Ga", 0.747, 0.7514, 0.0741], ["Sb", 0.1277, 0.3753, 0.0377], ["Sb", 0.374, 0.1238, 0.0328], ["Sb", 0.1281, 0.8785, 0.0347], ["Sb", 0.3726, 0.6264, 0.0363], ["Sb", 0.6174, 0.3734, 0.0389], ["Sb", 0.8736, 0.1204, 0.0403], ["Sb", 0.6208, 0.8729, 0.0332], ["Sb", 0.8751, 0.6312, 0.0355], ["Ga", 0.9692, 0.2712, 0.0047], ["Ga", 0.2685, 0.9793, 0.9919], ["Ga", 0.9823, 0.7799, 0.9957], ["Ga", 0.2774, 0.4748, 0.9982], ["Ga", 0.4802, 0.2768, 0.9966], ["Ga", 0.7769, 0.9812, 0.9994], ["Ga", 0.4691, 0.7675, 0.9946], ["Ga", 0.7569, 0.4806, 0.0026], ["Ba", 0.6628, 0.9594, 0.5963], ["Ge", 0.3936, 0.3679, 0.4327], ["O", 0.5452, 0.245, 0.9575], ["O", 0.6352, 0.2162, 0.7975], ["O", 0.0002, 0.1887, 0.5773], ["O", 0.1941, 0.9915, 0.8205], ["Ba", 0.2596, 0.157, 0.7836], ["O", 0.7481, 0.0593, 0.9621], ["O", 0.319, 0.0845, 0.5051], ["Ba", 0.5497, 0.3231, 0.7439], ["O", 0.317, 0.4439, 0.4596], ["O", 0.2087, 0.0386, 0.9554], ["O", 0.8904, 0.9697, 0.478], ["O", 0.786, 0.7063, 0.8948], ["Ge", 0.961, 0.3125, 0.8873], ["O", 0.7707, 0.8441, 0.5489], ["Ba", 0.779, 0.8675, 0.8559], ["Ba", 0.1704, 0.3264, 0.6242], ["O", 0.2955, 0.1732, 0.6725], ["O", 0.1009, 0.1253, 0.7426], ["Ba", 0.9285, 0.7233, 0.5608], ["Ba", 0.8419, 0.1788, 0.6852], ["O", 0.7064, 0.5092, 0.9607], ["Ba", 0.1602, 0.7993, 0.8068], ["O", 0.8713, 0.874, 0.9819], ["O", 0.1013, 0.2774, 0.8888], ["O", 0.557, 0.98, 0.8091], ["O", 0.9202, 0.4251, 0.9111], ["Ba", 0.779, 0.5123, 0.8694], ["Ba", 0.5998, 0.2489, 0.6224], ["Ba", 0.1493, 0.6245, 0.6468], ["O", 0.7822, 0.7857, 0.4215], ["O", 0.0469, 0.9206, 0.5553], ["Ba", 0.3817, 0.6637, 0.4455], ["Ba", 0.0303, 0.0784, 0.852], ["O", 0.0082, 0.7884, 0.7552], ["Ba", 0.5097, 0.3913, 0.8369], ["Ba", 0.2073, 0.243, 0.9461], ["O", 0.2184, 0.5191, 0.9592], ["O", 0.9474, 0.6829, 0.6913], ["O", 0.0596, 0.141, 0.4715], ["O", 0.8796, 0.1977, 0.896], ["O", 0.5023, 0.5157, 0.7788], ["Ge", 0.1171, 0.9025, 0.5926], ["O", 0.3879, 0.2492, 0.5883], ["O", 0.2805, 0.4564, 0.5838], ["Ba", 0.1462, 0.4351, 0.8429], ["O", 0.0843, 0.5753, 0.7378], ["O", 0.5808, 0.0191, 0.8899], ["O", 0.2172, 0.721, 0.4147], ["Ba", 0.4951, 0.7861, 0.7863], ["O", 0.1487, 0.7766, 0.6995], ["Ge", 0.4074, 0.3911, 0.5799], ["O", 0.3043, 0.2774, 0.4128], ["Ba", 0.7645, 0.7629, 0.4876], ["Ge", 0.0164, 0.0097, 0.4609], ["Ge", 0.5311, 0.1152, 0.7969], ["O", 0.4965, 0.0739, 0.4144], ["Ba", 0.2432, 0.8769, 0.5192], ["O", 0.0592, 0.7934, 0.6148], ["Ba", 0.841, 0.4787, 0.6934], ["Ge", 0.3484, 0.2966, 0.6887], ["O", 0.8702, 0.0861, 0.8145], ["O", 0.867, 0.3787, 0.9935], ["O", 0.9373, 0.3614, 0.8461], ["Ba", 0.9027, 0.8574, 0.6578], ["Ba", 0.4064, 0.9781, 0.8584], ["O", 0.685, 0.2185, 0.4122], ["O", 0.0054, 0.198, 0.6474], ["Ba", 0.5006, 0.1833, 0.5219], ["O", 0.1745, 0.3581, 0.7902], ["Ba", 0.5469, 0.0359, 0.9486], ["Ba", 0.4715, 0.0458, 0.6972], ["O", 0.7634, 0.3441, 0.6504], ["O", 0.5018, 0.6923, 0.9569], ["O", 0.8456, 0.3767, 0.397], ["Ba", 0.1385, 0.0267, 0.6907], ["Ba", 0.6298, 0.5472, 0.5463], ["Ba", 0.4749, 0.5177, 0.6648], ["O", 0.2626, 0.601, 0.82], ["Ge", 0.5759, 0.1687, 0.4363], ["Ge", 0.2954, 0.7738, 0.7085], ["O", 0.9965, 0.5184, 0.4271], ["O", 0.0316, 0.4719, 0.6345], ["Ba", 0.681, 0.4558, 0.4375], ["Ba", 0.0279, 0.7306, 0.4399], ["Ba", 0.9517, 0.9966, 0.7613], ["Ba", 0.2901, 0.5284, 0.7608], ["O", 0.0381, 0.7192, 0.9582], ["O", 0.9422, 0.9352, 0.8875], ["Ba", 0.9112, 0.4877, 0.5027], ["Ba", 0.7679, 0.9954, 0.4254], ["O", 0.6673, 0.5048, 0.7307], ["Ba", 0.349, 0.0637, 0.6144], ["Ba", 0.0028, 0.7443, 0.8918], ["Ge", 0.9849, 0.1115, 0.6136], ["Ba", 0.2877, 0.0564, 0.4439], ["O", 0.3419, 0.6627, 0.6853], ["O", 0.6307, 0.1044, 0.47], ["O", 0.3742, 0.8767, 0.9786], ["O", 0.9266, 0.9914, 0.6976], ["O", 0.101, 0.3781, 0.5043], ["Ba", 0.5059, 0.4781, 0.9337], ["Ba", 0.148, 0.1942, 0.5274], ["Ba", 0.2617, 0.7162, 0.9442], ["O", 0.702, 0.555, 0.4887], ["Ba", 0.8892, 0.6402, 0.7855], ["O", 0.9461, 0.6825, 0.4985], ["Ba", 0.7537, 0.2876, 0.9447], ["O", 0.9503, 0.7409, 0.8305], ["Ge", 0.6423, 0.5483, 0.7718], ["O", 0.646, 0.1141, 0.5635], ["O", 0.3315, 0.3188, 0.7313], ["Ba", 0.8391, 0.283, 0.7924], ["O", 0.4578, 0.4029, 0.539], ["O", 0.7191, 0.4731, 0.8015], ["O", 0.6768, 0.686, 0.7784], ["O", 0.5104, 0.4458, 0.6059], ["O", 0.1248, 0.9195, 0.466], ["O", 0.0152, 0.2357, 0.9636], ["O", 0.4763, 0.1183, 0.7566], ["O", 0.4963, 0.2819, 0.4516], ["O", 0.8646, 0.0336, 0.6143], ["Ba", 0.887, 0.3846, 0.6022], ["Ba", 0.2629, 0.5086, 0.5195], ["Ba", 0.0935, 0.3325, 0.7334], ["O", 0.8857, 0.3155, 0.7298], ["O", 0.2246, 0.7007, 0.8817], ["O", 0.6365, 0.3715, 0.884], ["O", 0.4364, 0.1711, 0.8258], ["Ge", 0.3316, 0.6514, 0.8559], ["O", 0.3738, 0.3726, 0.981], ["Ba", 0.1056, 0.3419, 0.4446], ["O", 0.5353, 0.0504, 0.6387], ["O", 0.2926, 0.4112, 0.6684], ["O", 0.3125, 0.6971, 0.499], ["Ba", 0.8526, 0.0336, 0.5389], ["O", 0.3162, 0.7534, 0.7509], ["O", 0.825, 0.5267, 0.5592], ["Ba", 0.697, 0.1566, 0.8623], ["O", 0.4921, 0.2978, 0.6816], ["O", 0.369, 0.894, 0.397], ["Ba", 0.7194, 0.7181, 0.9513], ["O", 0.9772, 0.996, 0.4177], ["O", 0.406, 0.5424, 0.8734], ["O", 0.475, 0.4612, 0.411], ["Ge", 0.0451, 0.7031, 0.7224], ["Ba", 0.9591, 0.0363, 0.942], ["O", 0.6247, 0.6159, 0.3956], ["O", 0.102, 0.0218, 0.6192], ["O", 0.4052, 0.7673, 0.8418], ["O", 0.3308, 0.9038, 0.6946], ["O", 0.1449, 0.1395, 0.3944], ["Ba", 0.011, 0.5052, 0.9615], ["O", 0.2566, 0.8989, 0.5852]]}, "structure_after_r2scan": {"lattice_angstrom": [[12.272, 0.0, 0.0], [0.0, 12.272, 0.0], [0.0, 0.0, 40.531]], "sites_fractional": [["Ga", 0.0404, 0.0399, 0.3793], ["Ga", 0.2369, 0.2266, 0.3727], ["Ga", 0.9562, 0.4696, 0.3873], ["Ga", 0.2708, 0.786, 0.3805], ["Ga", 0.4705, 0.9777, 0.3775], ["Ga", 0.7639, 0.2678, 0.3755], ["Ga", 0.5228, 0.5262, 0.3722], ["Ga", 0.7226, 0.7165, 0.3857], ["Sb", 0.1169, 0.3808, 0.3449], ["Sb", 0.3767, 0.1194, 0.3371], ["Sb", 0.1254, 0.8817, 0.342], ["Sb", 0.3719, 0.6364, 0.341], ["Sb", 0.6257, 0.3762, 0.3378], ["Sb", 0.8804, 0.1258, 0.3419], ["Sb", 0.626, 0.8694, 0.345], ["Sb", 0.8716, 0.6214, 0.3456], ["Ga", 0.0032, 0.2543, 0.3035], ["Ga", 0.2473, 0.9973, 0.3013], ["Ga", 0.9978, 0.7483, 0.3051], ["Ga", 0.2481, 0.5005, 0.3046], ["Ga", 0.5001, 0.2501, 0.3015], ["Ga", 0.7491, 0.9977, 0.3047], ["Ga", 0.5022, 0.752, 0.303], ["Ga", 0.7546, 0.5035, 0.3027], ["Sb", 0.125, 0.125, 0.2649], ["Sb", 0.375, 0.375, 0.2649], ["Sb", 0.125, 0.625, 0.2649], ["Sb", 0.375, 0.875, 0.2649], ["Sb", 0.625, 0.125, 0.2649], ["Sb", 0.875, 0.375, 0.2649], ["Sb", 0.625, 0.625, 0.2649], ["Sb", 0.875, 0.875, 0.2649], ["Ga", 0.0, 0.0, 0.2271], ["Ga", 0.25, 0.25, 0.2271], ["Ga", 0.0, 0.5, 0.2271], ["Ga", 0.25, 0.75, 0.2271], ["Ga", 0.5, 0.0, 0.2271], ["Ga", 0.75, 0.25, 0.2271], ["Ga", 0.5, 0.5, 0.2271], ["Ga", 0.75, 0.75, 0.2271], ["Sb", 0.125, 0.375, 0.1892], ["Sb", 0.375, 0.125, 0.1892], ["Sb", 0.125, 0.875, 0.1892], ["Sb", 0.375, 0.625, 0.1892], ["Sb", 0.625, 0.375, 0.1892], ["Sb", 0.875, 0.125, 0.1892], ["Sb", 0.625, 0.875, 0.1892], ["Sb", 0.875, 0.625, 0.1892], ["Ga", 0.0, 0.25, 0.1514], ["Ga", 0.25, 0.0, 0.1514], ["Ga", 0.0, 0.75, 0.1514], ["Ga", 0.25, 0.5, 0.1514], ["Ga", 0.5, 0.25, 0.1514], ["Ga", 0.75, 0.0, 0.1514], ["Ga", 0.5, 0.75, 0.1514], ["Ga", 0.75, 0.5, 0.1514], ["Sb", 0.125, 0.125, 0.1135], ["Sb", 0.375, 0.375, 0.1135], ["Sb", 0.125, 0.625, 0.1135], ["Sb", 0.375, 0.875, 0.1135], ["Sb", 0.625, 0.125, 0.1135], ["Sb", 0.875, 0.375, 0.1135], ["Sb", 0.625, 0.625, 0.1135], ["Sb", 0.875, 0.875, 0.1135], ["Ga", 0.0051, 0.9974, 0.0757], ["Ga", 0.2532, 0.2446, 0.0751], ["Ga", 0.9994, 0.5039, 0.0752], ["Ga", 0.2459, 0.7501, 0.0745], ["Ga", 0.5004, 0.0011, 0.0735], ["Ga", 0.7469, 0.2491, 0.0763], ["Ga", 0.4964, 0.5054, 0.0761], ["Ga", 0.7468, 0.7519, 0.0743], ["Sb", 0.1277, 0.3742, 0.0394], ["Sb", 0.373, 0.1216, 0.034], ["Sb", 0.1257, 0.8768, 0.0348], ["Sb", 0.3712, 0.6256, 0.0365], ["Sb", 0.6183, 0.3761, 0.0404], ["Sb", 0.8726, 0.1184, 0.0405], ["Sb", 0.6208, 0.8717, 0.0335], ["Sb", 0.8766, 0.6325, 0.0364], ["Ga", 0.9721, 0.2697, 0.0063], ["Ga", 0.2652, 0.9758, 0.9928], ["Ga", 0.9826, 0.7761, 0.995], ["Ga", 0.2742, 0.4719, 0.9996], ["Ga", 0.4802, 0.2783, 0.9995], ["Ga", 0.779, 0.9774, 0.9992], ["Ga", 0.4674, 0.7663, 0.9949], ["Ga", 0.7598, 0.4825, 0.0042], ["Ba", 0.6839, 0.9338, 0.5978], ["Ge", 0.3982, 0.3546, 0.4325], ["O", 0.5507, 0.2477, 0.9611], ["O", 0.6593, 0.1811, 0.8002], ["O", 0.0177, 0.1503, 0.5787], ["O", 0.2154, 0.969, 0.8218], ["Ba", 0.2841, 0.1298, 0.783], ["O", 0.7472, 0.0561, 0.9624], ["O", 0.3283, 0.0643, 0.5049], ["Ba", 0.5726, 0.2845, 0.7469], ["O", 0.321, 0.4277, 0.4601], ["O", 0.2056, 0.0415, 0.9572], ["O", 0.8978, 0.9491, 0.4782], ["O", 0.7934, 0.6899, 0.8925], ["Ge", 0.9587, 0.2982, 0.8876], ["O", 0.7869, 0.82, 0.5501], ["Ba", 0.8087, 0.8827, 0.8458], ["Ba", 0.1944, 0.2896, 0.6264], ["O", 0.3176, 0.1431, 0.6727], ["O", 0.1292, 0.0964, 0.7417], ["Ba", 0.9415, 0.6915, 0.5611], ["Ba", 0.8597, 0.1396, 0.6845], ["O", 0.7158, 0.5117, 0.9619], ["Ba", 0.174, 0.7721, 0.8107], ["O", 0.872, 0.8705, 0.9813], ["O", 0.0993, 0.2636, 0.8898], ["O", 0.5837, 0.9531, 0.817], ["O", 0.92, 0.4163, 0.9092], ["Ba", 0.7777, 0.5004, 0.8665], ["Ba", 0.6157, 0.2204, 0.6229], ["Ba", 0.1992, 0.5833, 0.6395], ["O", 0.7784, 0.773, 0.4235], ["O", 0.0634, 0.8877, 0.5556], ["Ba", 0.385, 0.6429, 0.4435], ["Ba", 0.0564, 0.0673, 0.8522], ["O", 0.056, 0.7519, 0.7563], ["Ba", 0.482, 0.3831, 0.8404], ["Ba", 0.2055, 0.2451, 0.9483], ["O", 0.2108, 0.5115, 0.9607], ["O", 0.9467, 0.6499, 0.7023], ["O", 0.0622, 0.125, 0.4737], ["O", 0.874, 0.1876, 0.8975], ["O", 0.5213, 0.4689, 0.7812], ["Ge", 0.1383, 0.8653, 0.5918], ["O", 0.3921, 0.2282, 0.5913], ["O", 0.298, 0.4429, 0.5885], ["Ba", 0.1402, 0.4139, 0.8411], ["O", 0.1087, 0.5304, 0.7377], ["O", 0.5491, 0.0336, 0.8974], ["O", 0.2204, 0.7105, 0.4152], ["Ba", 0.4999, 0.7749, 0.7869], ["O", 0.1671, 0.7214, 0.695], ["Ge", 0.4197, 0.3688, 0.5828], ["O", 0.3088, 0.2635, 0.4131], ["Ba", 0.7705, 0.7408, 0.4885], ["Ge", 0.0212, 0.9954, 0.4606], ["Ge", 0.5542, 0.0826, 0.8005], ["O", 0.5042, 0.061, 0.4155], ["Ba", 0.2531, 0.8564, 0.5168], ["O", 0.0864, 0.7502, 0.6123], ["Ba", 0.8528, 0.4445, 0.6956], ["Ge", 0.3733, 0.2643, 0.6899], ["O", 0.9036, 0.0455, 0.812], ["O", 0.8695, 0.3785, 0.9962], ["O", 0.9376, 0.3389, 0.8456], ["Ba", 0.9425, 0.8109, 0.6605], ["Ba", 0.4078, 0.957, 0.8607], ["O", 0.6906, 0.2108, 0.4128], ["O", 0.0307, 0.1593, 0.6487], ["Ba", 0.5116, 0.1594, 0.5224], ["O", 0.1922, 0.3236, 0.7916], ["Ba", 0.5364, 0.0373, 0.9556], ["Ba", 0.4862, 0.0135, 0.6981], ["O", 0.7852, 0.3113, 0.6503], ["O", 0.5021, 0.6919, 0.9575], ["O", 0.8471, 0.3696, 0.3972], ["Ba", 0.1601, 0.0003, 0.6893], ["Ba", 0.6447, 0.5074, 0.5472], ["Ba", 0.5081, 0.4857, 0.669], ["O", 0.2884, 0.5564, 0.8227], ["Ge", 0.5819, 0.1592, 0.4365], ["Ge", 0.313, 0.7381, 0.7067], ["O", 0.0015, 0.5016, 0.4288], ["O", 0.0602, 0.4407, 0.6347], ["Ba", 0.685, 0.4466, 0.4358], ["Ba", 0.0318, 0.7167, 0.4395], ["Ba", 0.9918, 0.9608, 0.7616], ["Ba", 0.31, 0.4947, 0.7618], ["O", 0.0384, 0.7156, 0.9575], ["O", 0.9611, 0.9293, 0.8867], ["Ba", 0.9225, 0.4652, 0.501], ["Ba", 0.7706, 0.9819, 0.4261], ["O", 0.6604, 0.4776, 0.7263], ["Ba", 0.3702, 0.0327, 0.6134], ["Ba", 0.9978, 0.7322, 0.891], ["Ge", 0.0048, 0.0733, 0.6149], ["Ba", 0.2917, 0.0429, 0.4422], ["O", 0.3755, 0.6373, 0.6827], ["O", 0.6375, 0.0974, 0.4707], ["O", 0.3686, 0.8722, 0.979], ["O", 0.9507, 0.9548, 0.6986], ["O", 0.1147, 0.3608, 0.5061], ["Ba", 0.5169, 0.4698, 0.9369], ["Ba", 0.162, 0.1748, 0.5277], ["Ba", 0.2658, 0.7007, 0.9427], ["O", 0.7134, 0.533, 0.4899], ["Ba", 0.8849, 0.6414, 0.7797], ["O", 0.954, 0.6613, 0.4991], ["Ba", 0.763, 0.2765, 0.9492], ["O", 0.9536, 0.7409, 0.826], ["Ge", 0.6503, 0.5213, 0.7683], ["O", 0.6506, 0.0944, 0.5675], ["O", 0.3549, 0.2824, 0.7326], ["Ba", 0.8554, 0.2489, 0.7931], ["O", 0.4651, 0.3765, 0.5413], ["O", 0.7529, 0.4609, 0.7934], ["O", 0.6664, 0.6631, 0.7732], ["O", 0.5288, 0.4169, 0.6076], ["O", 0.1309, 0.906, 0.4647], ["O", 0.0103, 0.2351, 0.9643], ["O", 0.5034, 0.0707, 0.7598], ["O", 0.5021, 0.2719, 0.4515], ["O", 0.8834, 0.9984, 0.6174], ["Ba", 0.9125, 0.3533, 0.6029], ["Ba", 0.2788, 0.4891, 0.5209], ["Ba", 0.1102, 0.3018, 0.7332], ["O", 0.9003, 0.2781, 0.7295], ["O", 0.219, 0.6808, 0.8788], ["O", 0.6258, 0.3659, 0.8832], ["O", 0.456, 0.1469, 0.8266], ["Ge", 0.3364, 0.6296, 0.8581], ["O", 0.3727, 0.3707, 0.9831], ["Ba", 0.1149, 0.3259, 0.4452], ["O", 0.5521, 0.0164, 0.6403], ["O", 0.3199, 0.38, 0.67], ["O", 0.3251, 0.6757, 0.4988], ["Ba", 0.8795, 0.0017, 0.5398], ["O", 0.3308, 0.7151, 0.7492], ["O", 0.8418, 0.4936, 0.5601], ["Ba", 0.6718, 0.1604, 0.8704], ["O", 0.5169, 0.2595, 0.6841], ["O", 0.37, 0.8875, 0.3976], ["Ba", 0.719, 0.7193, 0.9475], ["O", 0.9787, 0.9883, 0.4179], ["O", 0.4104, 0.5355, 0.882], ["O", 0.4747, 0.4523, 0.411], ["Ge", 0.0716, 0.6598, 0.7236], ["Ba", 0.9661, 0.031, 0.9417], ["O", 0.6191, 0.6112, 0.3969], ["O", 0.1187, 0.9795, 0.6201], ["O", 0.405, 0.7446, 0.8417], ["O", 0.3399, 0.873, 0.6955], ["O", 0.1443, 0.1335, 0.3954], ["Ba", 0.0028, 0.5021, 0.9603], ["O", 0.2772, 0.8687, 0.5836]]}, "definitions": "The barrier for holes is the channel's valence edge less the insulator's, and that for electrons is the insulator's conduction edge less the channel's. By our own rule, the glass's valence edge passes over one filled level for every 20 anions, which in oxides usually puts it 0.2 to 0.7 eV under the highest, and with nitrogen can put it further. Its conduction edge passes over up to as many empty levels that are spread over fewer than ten atoms.", "run_times": ["r²SCAN and HSE06 on the channel's crystal in our DFT code (8 atoms): 64 s on 16 vCPUs (AMD EPYC).", "melt, quench and vibrations of the glass with PET-MAD, 6 runs (99 atoms): 1,692 to 2,263 s each on 4 vCPUs (AMD EPYC).", "r²SCAN relaxation of the glass in our DFT code, 6 runs (99 atoms): 200 to 810 s each on 16 vCPUs (AMD EPYC, Intel Xeon).", "levels of the glass in our DFT code, once with HSE06 and twice with dielectric-dependent PBE0, 6 runs (99 atoms): 395 to 1,035 s each on 16 vCPUs (AMD EPYC, Intel Xeon).", "melt and quench of the insulator on the channel with PET-MAD, 10 runs (243 atoms): 666 to 3,093 s each on 16 vCPUs (AMD EPYC, Intel Xeon).", "r²SCAN relaxation of the stack in our DFT code, 10 runs (243 atoms): 465 to 885 s each on 16 vCPUs (AMD EPYC, Intel Xeon)."]}